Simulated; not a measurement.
{"material": "amorphous SiO₂/largely crystalline HfO₂ with an oxide layer of 75% Nb and 25% Ba", "family": "dipole layers between amorphous silica and largely crystalline hafnia", "design": {"dopant": "Nb", "codopant": "Ba", "share": 25}, "added_cations_1e14_per_cm2": {"Ba": 1.81, "Nb": 5.44}, "method": "Learned potentials made this structure. NEP89 quenched the two films, and PET-MAD relaxed them, and then, with every mass set to 25 u, melted the middle of the stack at 5000 K, held it at 3200 K for 4.5 ps, cooled it to 1400 K in 9 ps and then to 100 K, and relaxed it. r²SCAN at 500 eV (PAW, Γ point, dipole correction) then relaxed it for up to 12 steps, towards 0.12 eV/Å. Atoms tagged 0 stayed where the potentials put them, and those tagged 2 moved as one body. The undoped stacks' and crystalline oxides' values were calculated beforehand in the DFT code, with the same PAW files. A threshold shift is the vacuum step of a blank, which is the same stack with a layer of HfO₂, less this stack's.", "check_against_measurements": "This method missed its check: for six elements, differences between mean shifts were 0.32 V off, where 0.25 was allowed and predicting no change gives 0.44. That supports a large change's direction, and not its size. The other quantities are unchecked. No measured shift was compared for Ba. No measured shift was compared for Nb.", "limits": "There is no silicon channel, gate metal or fixed charge, and the layer was put at the interface by hand. The potentials have no explicit long-range electrostatics. PET-MAD's energies favour large dipoles more than r²SCAN's do, so it probably exaggerates differences between layers. The slab's free faces can set its gap. The melt's height is fixed by an assumed volume for each oxide, which the added thickness mostly repeats.", "note": "This is one small glass. Its step scatters from glass to glass by 0.6 to 1.2 V, depending on the layer, so only the mean of many is a prediction. A state's shares are as the DFT code divides it among the atoms, and another division would give other shares.", "zero_of_the_shifts": "The blank only adds HfO₂ to HfO₂, which should shift nothing, yet its vacuum step lies 0.26 ± 0.05 V from that of the stack with no layer, for an unknown cause. So the zero of these shifts is unsure by about that much, and those from the blank were mostly more negative than the measured ones.", "threshold_shift_of_all_cells_V": {"mean": -0.672, "standard_error": 0.066, "cells": 127, "mean_from_the_stack_with_no_layer": -0.406}, "r2SCAN": {"vacuum_step_hafnia_less_silica_eV": 0.4, "slab_gap_eV": 2.495, "highest_filled_state_shares": {"Si": 0.0, "O": 0.94, "Hf": 0.05, "Nb": 0.0, "Ba": 0.0}, "lowest_empty_state_shares": {"Si": 0.0, "O": 0.33, "Hf": 0.02, "Nb": 0.64, "Ba": 0.01}, "threshold_shift_V": -2.375, "largest_force_left_eV_per_angstrom": 0.119, "dopants": {"Ba": {"effective_coordination_number": 5.18, "oxygen_bond_angstrom": 2.679, "share_of_its_oxygens_on_Si": 0.25, "share_of_its_oxygens_on_Hf": 0.5}, "Nb": {"effective_coordination_number": 4.42, "oxygen_bond_angstrom": 1.902, "share_of_its_oxygens_on_Si": 0.13, "share_of_its_oxygens_on_Hf": 0.61}}, "Si_O_Si_bridges": 45, "oxygens_on_one_Si": 6, "O_O_bonds": 0}, "structure_from_the_learned_potentials": {"cell_angstrom": [10.5, 10.5, 30.0], "elements": "Si Si O O O Si O Si Si O O Si O O Si O O O O O O Si O O Si Si Si Si O O O Si O O O O Si O Si O O O O O Si O O O Si O O Si O Si O O Si O O O Si O Si O O O O O Si O Si O O O O Hf O Hf O Hf O O Hf O Hf Hf O O Hf O O O Hf O Hf O Hf O O O Hf O Hf O Hf Hf O Hf O O O O O O O O O O O O Hf O O O O Hf Hf O O Hf O O O Hf Hf Hf O Hf O O Hf O O O Nb Nb O O O O Nb Ba O Nb Ba O Nb O O O O O O Nb O O O O O", "tags": "0110110001000111101101101011110110011101111111001001001110100000110001002121111122221222211212122111112211122121112121212212121212222122211122111111111111111111111111111", "positions_angstrom": [[5.265, 9.789, 6.301], [7.625, 5.7, 9.327], [10.377, 9.263, 11.942], [4.364, 3.748, 6.706], [8.635, 5.09, 10.447], [1.344, 4.393, 12.779], [2.082, 4.79, 7.356], [4.171, 7.804, 8.314], [0.012, 1.104, 7.028], [2.806, 7.772, 12.321], [4.382, 6.175, 8.033], [0.307, 8.926, 6.036], [2.952, 1.602, 7.511], [9.221, 2.218, 15.316], [8.915, 9.239, 11.27], [7.219, 5.615, 12.711], [4.954, 3.961, 10.735], [5.263, 8.869, 7.678], [9.629, 2.629, 10.762], [8.339, 0.305, 11.4], [6.665, 4.502, 8.826], [4.109, 8.167, 11.507], [1.78, 2.925, 9.264], [0.81, 10.486, 6.139], [0.144, 2.082, 14.543], [8.231, 9.89, 6.273], [0.726, 10.144, 12.994], [6.867, 6.942, 11.825], [2.83, 3.862, 12.394], [0.425, 3.334, 13.562], [0.596, 0.721, 8.526], [6.968, 4.102, 13.34], [1.512, 5.68, 13.68], [3.448, 6.298, 5.665], [4.139, 8.991, 5.375], [7.853, 8.247, 12.091], [3.38, 0.496, 11.494], [4.26, 1.746, 11.991], [2.056, 1.378, 8.844], [10.314, 0.838, 13.533], [9.154, 8.48, 9.855], [1.135, 9.169, 14.226], [6.746, 6.713, 10.238], [5.375, 3.761, 13.25], [9.978, 4.187, 10.384], [2.055, 0.295, 12.364], [1.498, 8.148, 5.245], [10.365, 4.466, 8.832], [8.266, 1.966, 11.355], [6.758, 9.815, 5.614], [2.825, 8.132, 7.456], [6.012, 3.316, 9.691], [8.307, 6.558, 8.125], [2.994, 7.885, 5.848], [4.412, 9.765, 11.741], [2.908, 0.58, 9.951], [4.309, 3.363, 12.102], [8.932, 0.849, 6.664], [9.159, 8.243, 17.342], [9.318, 9.075, 5.347], [3.603, 5.219, 6.926], [0.397, 2.699, 6.917], [4.455, 2.186, 7.312], [5.073, 0.924, 6.475], [4.038, 7.946, 9.913], [0.582, 4.753, 11.391], [5.297, 2.321, 8.711], [10.45, 8.149, 7.454], [1.056, 3.74, 8.026], [5.393, 7.471, 12.271], [9.045, 8.014, 8.284], [8.076, 9.159, 7.706], [2.114, 5.718, 24.695], [0.112, 2.094, 19.587], [9.109, 5.718, 24.692], [8.779, 8.646, 19.319], [0.686, 7.185, 15.763], [3.971, 5.897, 20.642], [9.19, 7.169, 20.694], [7.176, 0.626, 20.62], [9.102, 2.908, 24.751], [2.108, 0.467, 24.701], [0.36, 1.759, 24.329], [0.364, 0.506, 22.746], [8.964, 3.538, 19.42], [9.116, 9.597, 23.232], [9.114, 0.469, 24.703], [0.359, 3.232, 22.943], [3.861, 7.007, 24.328], [9.009, 10.109, 20.979], [3.781, 4.303, 19.109], [5.611, 8.157, 24.755], [7.134, 6.115, 20.605], [5.607, 0.467, 24.688], [1.935, 3.169, 19.587], [7.369, 0.5, 22.745], [2.112, 4.345, 23.224], [9.305, 4.598, 21.118], [2.1, 7.086, 20.8], [2.222, 9.666, 21.056], [5.656, 0.024, 17.795], [5.404, 7.147, 20.804], [9.106, 4.343, 23.226], [7.347, 5.754, 22.745], [0.371, 5.998, 20.621], [3.881, 0.338, 20.492], [2.403, 1.757, 20.868], [5.604, 4.347, 23.228], [2.114, 2.91, 24.752], [7.32, 4.136, 14.906], [2.111, 8.16, 24.753], [2.305, 4.911, 16.53], [5.575, 10.003, 21.208], [5.785, 8.699, 16.749], [7.366, 8.478, 22.943], [4.279, 9.365, 18.847], [5.606, 5.715, 24.706], [7.227, 7.484, 19.081], [3.849, 0.498, 22.74], [5.47, 3.209, 16.688], [5.612, 9.589, 23.224], [5.604, 2.908, 24.752], [7.893, 2.368, 20.502], [3.862, 8.474, 22.935], [3.855, 7.602, 15.18], [3.856, 1.758, 24.321], [2.187, 7.412, 14.205], [3.858, 3.222, 22.927], [5.318, 1.275, 19.366], [7.36, 7.007, 24.329], [0.364, 8.478, 22.933], [0.366, 5.755, 22.74], [7.354, 3.228, 22.933], [0.56, 0.421, 20.569], [0.364, 7.011, 24.323], [2.113, 9.596, 23.226], [3.865, 5.751, 22.744], [2.113, 8.469, 19.251], [0.397, 10.454, 16.645], [8.1, 2.65, 17.727], [7.357, 1.761, 24.324], [9.116, 8.158, 24.755], [2.629, 2.579, 17.679], [5.602, 4.665, 21.127], [7.496, 2.516, 16.086], [4.119, 7.82, 17.139], [7.077, 2.321, 10.35], [0.685, 6.973, 18.638], [8.773, 9.118, 14.794], [2.445, 8.702, 17.138], [0.711, 5.734, 17.162], [6.243, 9.523, 14.241], [2.172, 0.308, 18.819], [10.152, 8.912, 15.928], [7.422, 6.264, 16.84], [4.832, 5.879, 16.886], [2.222, 0.805, 16.953], [6.689, 0.836, 16.048], [1.492, 1.823, 15.392], [7.442, 10.22, 18.804], [0.253, 9.338, 19.365], [0.446, 4.554, 18.973], [3.952, 0.42, 16.482], [4.038, 4.214, 17.26], [9.704, 4.976, 16.655], [3.49, 6.92, 18.715], [7.823, 2.831, 12.695], [2.035, 4.537, 21.081], [7.61, 4.934, 19.033]]}, "structure_after_r2SCAN": {"cell_angstrom": [10.5, 10.5, 30.0], "elements": "Si Si O O O Si O Si Si O O Si O O Si O O O O O O Si O O Si Si Si Si O O O Si O O O O Si O Si O O O O O Si O O O Si O O Si O Si O O Si O O O Si O Si O O O O O Si O Si O O O O Hf O Hf O Hf O O Hf O Hf Hf O O Hf O O O Hf O Hf O Hf O O O Hf O Hf O Hf Hf O Hf O O O O O O O O O O O O Hf O O O O Hf Hf O O Hf O O O Hf Hf Hf O Hf O O Hf O O O Nb Nb O O O O Nb Ba O Nb Ba O Nb O O O O O O Nb O O O O O", "tags": "0110110001000111101101101011110110011101111111001001001110100000110001002121111122221222211212122111112211122121112121212212121212222122211122111111111111111111111111111", "positions_angstrom": [[5.265, 9.789, 6.301], [7.624, 5.702, 9.338], [10.415, 9.376, 11.93], [4.364, 3.748, 6.706], [8.65, 5.11, 10.448], [1.385, 4.449, 12.768], [2.082, 4.79, 7.356], [4.171, 7.804, 8.314], [0.012, 1.104, 7.028], [2.836, 7.84, 12.321], [4.382, 6.175, 8.033], [0.307, 8.926, 6.036], [2.952, 1.602, 7.511], [9.318, 2.336, 15.375], [8.95, 9.282, 11.271], [7.234, 5.65, 12.718], [4.993, 3.978, 10.75], [5.263, 8.869, 7.678], [9.652, 2.672, 10.801], [8.355, 0.344, 11.408], [6.665, 4.502, 8.826], [4.143, 8.209, 11.509], [1.783, 2.926, 9.254], [0.81, 10.486, 6.139], [0.224, 2.207, 14.585], [8.231, 9.89, 6.273], [0.779, 10.225, 13.004], [6.902, 6.983, 11.839], [2.851, 3.866, 12.371], [0.423, 3.422, 13.529], [0.596, 0.721, 8.526], [6.992, 4.151, 13.389], [1.616, 5.72, 13.679], [3.448, 6.298, 5.665], [4.139, 8.991, 5.375], [7.917, 8.268, 12.093], [3.43, 0.535, 11.486], [4.32, 1.779, 11.977], [2.056, 1.378, 8.844], [10.414, 0.924, 13.602], [9.182, 8.518, 9.845], [1.196, 9.222, 14.2], [6.772, 6.736, 10.247], [5.391, 3.809, 13.286], [10.002, 4.222, 10.402], [2.116, 0.364, 12.373], [1.498, 8.148, 5.245], [10.365, 4.466, 8.832], [8.28, 2.004, 11.378], [6.758, 9.815, 5.614], [2.825, 8.132, 7.456], [6.024, 3.313, 9.697], [8.307, 6.558, 8.125], [2.994, 7.885, 5.848], [4.461, 9.806, 11.688], [2.924, 0.604, 9.946], [4.346, 3.392, 12.126], [8.932, 0.849, 6.664], [9.444, 8.412, 17.48], [9.318, 9.075, 5.347], [3.603, 5.219, 6.926], [0.397, 2.699, 6.917], [4.455, 2.186, 7.312], [5.073, 0.924, 6.475], [4.05, 7.952, 9.907], [0.627, 4.82, 11.37], [5.297, 2.321, 8.711], [10.45, 8.149, 7.454], [1.056, 3.74, 8.026], [5.431, 7.523, 12.259], [9.045, 8.014, 8.284], [8.076, 9.159, 7.706], [2.403, 6.036, 24.86], [0.339, 2.403, 19.779], [9.399, 6.036, 24.857], [9.051, 8.912, 19.444], [0.82, 7.342, 15.806], [4.275, 6.185, 20.8], [9.471, 7.468, 20.842], [7.478, 0.902, 20.776], [9.392, 3.227, 24.916], [2.398, 0.786, 24.866], [0.65, 2.078, 24.494], [0.654, 0.824, 22.911], [9.205, 3.822, 19.556], [9.406, 9.915, 23.397], [9.404, 0.787, 24.868], [0.649, 3.55, 23.108], [4.151, 7.326, 24.493], [9.288, 10.408, 21.113], [4.043, 4.548, 19.233], [5.901, 8.476, 24.92], [7.422, 6.398, 20.774], [5.896, 0.786, 24.853], [2.163, 3.47, 19.725], [7.659, 0.819, 22.91], [2.402, 4.664, 23.389], [9.57, 4.892, 21.258], [2.406, 7.384, 20.937], [2.49, 9.998, 21.189], [5.791, 0.22, 18.032], [5.699, 7.44, 20.966], [9.396, 4.661, 23.391], [7.637, 6.072, 22.91], [0.65, 6.294, 20.787], [4.182, 0.664, 20.737], [2.654, 2.045, 20.957], [5.894, 4.666, 23.393], [2.403, 3.228, 24.917], [7.386, 4.203, 14.938], [2.401, 8.478, 24.918], [2.526, 5.314, 16.724], [5.885, 10.31, 21.381], [5.811, 8.866, 16.921], [7.656, 8.796, 23.108], [4.349, 9.777, 19.171], [5.896, 6.034, 24.871], [7.515, 7.736, 19.217], [4.139, 0.817, 22.905], [5.68, 3.347, 16.868], [5.902, 9.907, 23.389], [5.894, 3.226, 24.917], [8.118, 2.668, 20.625], [4.152, 8.792, 23.1], [3.961, 7.711, 15.117], [4.146, 2.077, 24.486], [2.251, 7.463, 14.225], [4.148, 3.54, 23.092], [5.566, 1.566, 19.514], [7.65, 7.325, 24.494], [0.654, 8.796, 23.098], [0.656, 6.073, 22.906], [7.644, 3.546, 23.098], [0.812, 0.7, 20.702], [0.654, 7.33, 24.488], [2.403, 9.914, 23.391], [4.155, 6.069, 22.909], [2.436, 8.753, 19.403], [0.591, 10.606, 16.618], [8.332, 2.918, 17.832], [7.647, 2.08, 24.489], [9.406, 8.476, 24.92], [2.758, 2.926, 17.725], [5.878, 4.955, 21.275], [7.635, 2.664, 16.238], [4.242, 7.834, 17.095], [7.116, 2.338, 10.331], [0.982, 7.229, 18.802], [8.841, 9.209, 14.919], [2.663, 8.824, 17.247], [0.894, 6.003, 17.34], [6.35, 9.659, 14.432], [2.187, 0.667, 18.821], [10.303, 9.067, 15.975], [7.624, 6.451, 17.027], [5.027, 5.982, 16.86], [2.346, 1.09, 17.03], [6.843, 0.971, 16.264], [1.59, 2.078, 15.43], [7.634, 10.431, 18.963], [0.536, 9.57, 19.54], [0.682, 4.845, 19.132], [4.088, 0.667, 16.663], [4.226, 4.342, 17.401], [9.888, 5.188, 16.87], [3.864, 7.18, 18.84], [7.804, 2.86, 12.708], [2.306, 4.824, 21.221], [7.832, 5.195, 19.199]]}, "run_times": ["melt and quench of 2 cells with the learned potential PET-MAD, 64 runs (169 atoms): 2,236 to 5,344 s each on 4 vCPUs (AMD EPYC, Intel Xeon).", "r²SCAN relaxation, 127 runs (169 atoms): 127 to 1,087 s each on 16 vCPUs (AMD EPYC, Intel Xeon).", "HSE06 single point, 4 runs (169 atoms): 777 to 958 s each on 16 vCPUs (Intel Xeon)."]}